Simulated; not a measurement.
{"formula": "AgNbS3", "space_group": "P-1", "property": "Bader charges", "method": {"name": "r²SCAN+rVV10, with Bader's analysis of the density", "program": "our DFT code", "known_error": "In our tests on over 100 crystals, our DFT code's and VASP's mean charges of an element differed by 0.01 e in the median, and by about 0.3 e at most, in perchlorates, where our DFT code's match a calculation with all the electrons."}, "notes": ["Sites are numbered by element in the order of the structure's list, and are given only where an element's atoms differ by 0.05 e or more.", "A Bader charge is not an oxidation state: in a salt it's usually smaller, and in an alloy it also counts how the atoms share the space.", "Our own script averages the atoms' charges, and gives any maximum of the density on a bond between two like atoms of a non-metal or metalloid to those atoms.", "The remaining notes are on the crystal's structure and ground state.", "r²SCAN+rVV10 puts Cu's and Ag's filled d levels too high, so such a compound's gap is typically 0.6 to 1.1 eV too narrow, and can close."], "values": {"mean_charges_e": {"Ag": 0.46, "Nb": 1.93, "S": -0.8}, "charges_of_unlike_sites_e": {"S1": -0.78, "S2": -0.85, "S3": -0.77}, "mean_basin_volumes_Å3": {"Ag": 18.7, "Nb": 11.8, "S": 21.6}}, "structure": {"cell": {"a": 3.3, "b": 7.033, "c": 8.332, "alpha": 89, "beta": 90, "gamma": 79.52}, "sites": [["Ag", "2i", -0.0307, 0.4498, 0.1946], ["Nb", "2i", 0.208, 0.105, 0.7836], ["S", "2i", 0.1996, 0.121, 0.3276], ["S", "2i", 0.3196, 0.8167, 0.995], ["S", "2i", 0.3742, 0.6738, 0.3459]], "relaxed_in": "r²SCAN+rVV10", "starting_structure": "a calculated one from the Alexandria database"}, "ground_state": {"method": "r²SCAN+rVV10", "program": "our DFT code", "energy_above_hull_meV_per_atom": 63, "magnetic_order": "none"}, "notes_on_the_results": {"notes": ["The remaining notes are on the crystal's structure and ground state.", "The crystal lies 63 meV per atom above another structure of this formula, one built by analogy with a form of AgTaS₃, in space group Cmcm."]}, "run_times": {"this_property": ["Our DFT code, r²SCAN+rVV10 single point with Bader charges (10 atoms, 216 k-points): 12 s on 16 vCPUs (AMD EPYC)."]}}